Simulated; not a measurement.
{"formula": "RbClO3", "space_group": "R3m", "property": "relaxed structure and ground state", "method": {"name": "r²SCAN+D4", "program": "dft", "in_general": "The crystal is relaxed with density functional theory in a plane-wave PAW code, using r²SCAN+D4, with spin. That is r²SCAN, a meta-GGA functional, with the D4 correction for dispersion forces. DFT starts from a learned potential's guess (PET-MAD or PET-OMat) where that lies near the starting structure, and from the starting structure too where the guess goes far. A few collinear magnetic orders are tried wherever a moment survives, and the relaxation keeps the starting symmetry unless such an order lowers it. All this is at 0 K, for perfectly ordered crystals, without zero-point energy, spin–orbit coupling or a Hubbard U. D4 adds an attraction between pairs of atoms, whose strength goes by their elements, their numbers of neighbours and their estimated charges, and a term for triples. For many elements the pairs' strength can change abruptly with the number of neighbours, which put steps of up to 40 meV per atom in the energies of their measured crystals as we scaled the cells. Such steps turned up with Be, Na, Mg, K, Ca, Cr, Mn, Fe, Co, Ni, Rb, Sr, Tc, Ru, Pd, In, Sn, Cs, Ba, Eu, Re, Os, Tl and Pb, though seldom with some of them. Smaller ones, of up to about 7 meV per atom, also turned up with some of the other elements, most often Mo and W."}, "notes": ["The dispersion term of r²SCAN+D4 can change abruptly with an atom's number of neighbours. As we scaled measured crystals' cells, this put steps of up to 11 meV per atom in the energies of some with Rb. We didn't check this crystal or its elements' references for such a step. One could make its cell and energy wrong."], "values": {"volume_Å3_per_atom": 16.96, "density_g_per_cm3": 3.31, "formation_energy_eV_per_atom": -0.851, "band_gap_eV": 5.63, "least_direct_gap_eV": 5.63, "magnetic_order": "none"}, "structure": {"cell": {"a": 6.05, "c": 8.025}, "sites": [["Rb", "3a", 0, 0, 0], ["Cl", "3a", 0, 0, 0.4656], ["O", "9b", 0.1319, 0.8681, 0.3944]], "relaxed_in": "r²SCAN+D4", "starting_structure": "a measured one from the Crystallography Open Database", "before_relaxation": {"space_group": "R3m", "cell": {"a": 6.092, "c": 8.173}, "sites": [["Rb", "3a", 0, 0, 0], ["Cl", "3a", 0, 0, 0.4668], ["O", "9b", 0.1296, 0.8704, 0.3981]]}}, "measured": ["Measured at an unlisted temperature: a = 6.092 Å and c = 8.173 Å (Brunton, Materials Research Bulletin 8, 791, 1973; COD 1524107). The relaxed volume is 3.2% smaller. In the measured cell, the relaxed fractional coordinates put every atom within 0.03 Å of its measured place."], "notes_on_the_results": {"notes": ["Relaxed RbClO₃: space group R3m, 5 atoms in the primitive cell, 16.96 Å³ per atom, 3.31 g/cm³", "Neighbours: Rb has 12 O (3 at 3.04, 6 at 3.09 and 3 at 3.45 Å) [distorted RbO₁₂ cuboctahedron]. Cl has 3 O at 1.50 Å. O has 1 Cl at 1.50 Å and 4 Rb (1 at 3.04, 2 at 3.09 and 1 at 3.45 Å). The shortest Rb–Cl distance is 3.65 Å.", "Formation energy: −0.851 eV per atom, from bcc Rb (space group Im-3m), Cl₂ molecules and O₂ molecules.", "Magnetism: no moments survive from a start with parallel spins.", "Band gap (r²SCAN+D4): 5.63 eV, direct, at the zone-boundary point k = (0, 0, 1.5). Here k is in the reciprocal axes of the conventional cell."]}, "run_times": {"this_calculation": ["r²SCAN+D4 single point, 2 runs (5 atoms): 7 s (108 k-points, spin-polarised) and 7 s (500 k-points) on 4 vCPUs (Intel Xeon).", "r²SCAN+D4 relaxation (5 atoms, 108 k-points, 7 steps): 7 s on 4 vCPUs (Intel Xeon).", "r²SCAN+D4 single point with band energies, 2 runs (5 atoms, 108 k-points): 5 s (bands at 3 k-points) and 9 s (bands at 101 k-points) on 4 vCPUs (Intel Xeon).", "Together these used 2.3 vCPU-minutes."]}}